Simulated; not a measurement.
{"formula": "Mn2CrO6", "space_group": "P-31m", "property": "orbital make-up of the electronic states", "method": {"name": "r²SCAN+U (U = 1.7 eV on Mn and 1 eV on Cr), with Löwdin's projections of the states", "program": "our DFT code", "known_error": "In our tests on eleven compounds of Cr to Ni, VASP's U, which acts on other orbitals than our DFT code's, gave the d states 1 to 9 points more of the valence edge, in one made the lowest empty state another band's, and moved the d states' centre up by up to 0.4 eV and the anion's p down by up to 0.6 in the five where those were compared, while another choice of orbitals often changes a share by 10 to 60% of itself."}, "notes": ["Our DFT code projects the states on free atoms' orbitals, made orthogonal by Löwdin's method, and our own script averages over energy, so counts and shares are approximate.", "A shell's centre is the mean energy of the middle 80% of its filled states, over all its element's atoms, and its marks are the means around their 10% and 90% points. Its count includes its share of the bonds, so a formally empty shell has one too.", "What a shell has below the lowest energy that is counted, as in the 2s bands of N, O and F, is left out, so its count can be short.", "Energies are from the Fermi level, and states are counted down to −12 eV. A shell may have gaps between its marks, so its centre is a mean and needn't be a level. Weight in a distant band can pull a mark far out, and the centre too.", "The U lowers the filled states of the shell that it acts on and raises the empty ones, so these figures depend on its size.", "Densities of states are of both spins, and are converged to about 5%, except beside narrow peaks and in dips. Those at the Fermi level are averaged over about 0.1 eV, so beside a steep edge they take in its tail.", "The rest of the states lies in shells that aren't named, such as most elements' outer s, or in no orbital, as between the atoms. Most metals' empty p shells aren't projected on, so their neighbours' counts and shares take in part of that weight.", "The remaining notes are on the crystal's structure and ground state.", "r²SCAN+U can choose the wrong magnetic order, or give one to a crystal that really has none."], "caution": "The crystal's structure or ground state is in some doubt; see the notes after the results.", "values": {"filled_shells": {"Mn 3d": {"electrons_per_atom": 4.8, "centre_eV": -4.55, "lower_mark_eV": -6.7, "upper_mark_eV": -1.8}, "Cr 3d": {"electrons_per_atom": 3.9, "centre_eV": -3.07, "lower_mark_eV": -6.0, "upper_mark_eV": -0.6}, "O 2p": {"electrons_per_atom": 4.9, "centre_eV": -3.67, "lower_mark_eV": -6.3, "upper_mark_eV": -1.2}}, "states_at_the_fermi_level_per_eV_per_atom": 0.25, "mean_states_per_eV_per_atom_in_ranges_from_the_fermi_level": {"−1.5 to 0 eV": 0.43, "−0.3 to 0 eV": 0.24, "0 to 0.3 eV": 0.26, "0 to 1.5 eV": 0.076}, "shares_at_the_fermi_level_percent": {"O 2p": 67, "Cr 3d": 25, "Mn 3d": 6, "the rest": 2}, "states_at_the_fermi_level_per_eV_per_atom_of_its_element": {"Mn 3d": 0.068, "Cr 3d": 0.57, "O 2p": 0.25}}, "structure": {"cell": {"a": 4.772, "c": 4.212}, "sites": [["Mn", "2c", "1/3", "2/3", 0], ["Cr", "1b", 0, 0, 0.5], ["O", "6k", 0.3379, 0, 0.2424]], "relaxed_in": "r²SCAN+U (U = 1.7 eV on Mn and 1 eV on Cr)", "starting_structure": "a calculated one from the Open Quantum Materials Database"}, "ground_state": {"method": "r²SCAN+U", "program": "our DFT code", "energy_above_hull_meV_per_atom": 63, "magnetic_order": "ferrimagnetic", "kind_of_order_is_decided_in_this_method": false}, "notes_on_the_results": {"notes": ["Within 1.5 eV of the Fermi level the density of states, per eV and atom and averaged over about 0.1 eV, is highest (0.76) at the lower end of that range. Unaveraged, it is under 0.002, as in a gap or a very light band, from about +0.53 to +1.38 eV.", "The remaining notes are on the crystal's structure and ground state.", "The magnetic order is undecided, since the lowest states are too close to rank with confidence.", "The Cr ions lie on a symmetry axis and, by a rough count from the net moment, may have their d level partly filled, and no run started from a Jahn–Teller distortion that alternates from ion to ion. So r²SCAN+U could have missed a gap that needs such a distortion, or an order of the orbitals or charges.", "The electrons with a U may settle in several states, and this is the lowest that a search found in this cell.", "The crystal comes out as a metal with its U, which suits insulators: a U favours moments, and an order of charges or orbitals that would open a gap can be missed."]}, "run_times": {"this_property": ["Our DFT code, r²SCAN+U single point with density of states (9 atoms, 9×9×9 k-mesh, 16×16×16 k-mesh for the density of states, spin-polarised): 58 s on 16 vCPUs (AMD EPYC)."]}}